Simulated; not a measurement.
{"formula": "Rb2CoMnCl6", "space_group": "R-3m", "property": "refractive index and optical absorption", "method": {"name": "r²SCAN+U by independent particles, moved to HSE06's gap, without excitons, local fields, phonons or spin–orbit coupling", "program": "dft", "known_error": "We have no test on magnets, and in our tests on 54 other crystals with direct gaps over 1.2 eV, it missed the refractive index measured below the gap by 3% on average."}, "notes": ["In a magnet one shift for all transitions is crude, and those within an ion's own shell, which colour many such crystals, are missing.", "The onsets share the error of HSE06's gap. In our tests on 44 magnetic insulators of 3d metals, HSE06 missed the measured gap, mostly an edge of absorption, by 0.7 eV on average, and was usually too wide.", "Coordinates of k are in the reciprocal axes of the conventional cell.", "The remaining notes are on the crystal's structure and ground state.", "In our tests on five chlorides and bromides, the gap in r²SCAN with a U was up to 1.5 eV too narrow.", "r²SCAN+U can choose the wrong magnetic order, or give one to a crystal that really has none.", "With a U, an order of the d orbitals can distort a crystal far more than it really does."], "values": {"refractive_index_at_long_wavelengths": 1.77, "electronic_permittivity": 3.15, "refractive_index_at_589_nm": 1.81, "abbe_number": 31, "onset_of_direct_absorption_at_1_per_μm_eV": 4.13, "onset_above_band_gap_eV": 0.05, "onset_of_direct_absorption_at_10_per_μm_eV": 4.7, "direct_absorption_at_589_nm_per_μm": 0, "efficiency_of_an_ideal_solar_cell_0.5_μm_thick_by_direct_absorption_percent": 0.0}, "structure": {"cell": {"a": 7.066, "c": 17.243}, "sites": [["Rb", "6c", 0, 0, 0.2499], ["Co", "3a", 0, 0, 0], ["Mn", "3b", 0, 0, 0.5], ["Cl", "18h", 0.1648, 0.8352, 0.0819]], "relaxed_in": "r²SCAN+U (U = 2.3 eV on Co and 1.7 eV on Mn)", "starting_structure": "a calculated one from the Open Quantum Materials Database"}, "ground_state": {"method": "r²SCAN+U", "program": "dft", "energy_above_hull_meV_per_atom": 8, "magnetic_order": "ferrimagnetic"}, "notes_on_the_results": {"notes": ["Every transition is moved up by 1.01 eV, which makes the least direct gap 4.13 eV, as in HSE06. The band gap in HSE06 is 4.08 eV, and without phonons nothing is absorbed between the two.", "The transition across r²SCAN+U's least direct gap, at the zone-boundary point k = (0, 0, 1.5), is weak: its Kane energy 2|p|²/m is 0.30 eV, as a mean over polarisations (0.45 across c and 0.00 along c). That is summed over the 2 transitions within about 0.03 eV of the lowest. The first transition at that point whose mean Kane energy is 1 eV or more lies 0.64 eV higher.", "Up to 11 eV, the mean ε₂, smoothed by 0.1 eV, has peaks of 2.4 at 4.8 eV, 2.3 at 6.9 eV and 4.2 at 10.3 eV.", "The remaining notes are on the crystal's structure and ground state.", "The crystal's structure is within 0.1 Å of space group Fm-3m.", "The crystal's relaxation began in space group Fm-3m with 10 atoms in the primitive cell, and didn't keep that symmetry."]}, "run_times": {"this_property": ["HSE06 single point with band energies (10 atoms, 3×3×3 k-mesh, bands at 3 k-points, spin-polarised): 21 s on 16 vCPUs (Intel Xeon).", "r²SCAN+U single point with independent-particle optics (10 atoms, 196 k-points, 98-point k-mesh for the optics, 103 bands, k·p interpolation between the k-points, spin-polarised): 2.2 min on 4 vCPUs (Intel Xeon).", "r²SCAN+U single point with independent-particle optics (10 atoms, 196 k-points, 1 k-point for the optics, 31 empty bands, spin-polarised): 1.7 min on 4 vCPUs (Intel Xeon).", "Together these used 21 vCPU-minutes."]}}